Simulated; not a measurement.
{"formula": "EuIn4", "space_group": "C2/m", "property": "Mössbauer parameters", "of": {"nucleus": "151Eu"}, "method": {"name": "r²SCAN", "program": "dft", "known_error": "In our tests its isomer shifts missed 26 measured ones by 1.3 mm/s on average, of a range of 14."}, "notes": ["The parameters are for atoms at rest. Velocities are for the γ ray of 21.54 keV. The coupling is eQVzz, for the ground level's tabulated quadrupole moment Q of +903 mb (Stone, IAEA, INDC(NDS)-0833, 2021).", "The isomer shift is against EuF₃, from the density at the nucleus by a straight line that is fitted to the measured shifts of 26 sites. It spreads the shifts of Eu(II) about half as widely again as they are measured. For Eu(III) it has held only in oxides and a fluoride. Beside Cl and Br, r²SCAN left that ion partly divalent, and its shift 4 mm/s too low. We haven't compared this nucleus's calculated couplings with measured ones.", "Spin–orbit coupling is left out, which can move the gradients at and beside Eu and In. In our tests it moved some heavy elements' by next to nothing, and Bi's in Bi₂Se₃ by over half.", "The gradients are those of the magnetic state, whose order, uneven filling of the orbitals or slight distortion can give a site a gradient or an asymmetry that the structure's symmetry forbids.", "In a metal, Eu that is really trivalent or of intermediate valence can come out too nearly divalent, with a shift that is several mm/s too low.", "The remaining notes are on the crystal's structure and ground state.", "r²SCAN puts Eu's filled 4f levels too high, which narrows the gap of a compound of divalent Eu or closes it, and its volume can be 5% too small.", "r²SCAN can choose the wrong magnetic order in a metal."], "caution": "The crystal's structure or ground state is in some doubt; see the notes after the results.", "structure": {"cell": {"a": 12.458, "b": 4.905, "c": 9.81, "beta": 111.87}, "sites": [["Eu", "4i", 0.1452, 0, 0.1967], ["In", "4i", 0.1727, 0, 0.8547], ["In", "4i", 0.177, 0, 0.5549], ["In", "4i", 0.4264, 0, 0.0846], ["In", "4i", 0.4393, 0, 0.599]], "relaxed_in": "r²SCAN", "starting_structure": "a measured one from the Crystallography Open Database"}, "values": {"sites": {"Eu": {"isomer_shift_mm_per_s": -11.4, "quadrupole_coupling_mm_per_s": 5.22, "Vzz_1e21_V_per_m2": 4.15, "asymmetry": 0.56, "Vzz_axis": "at 89° to its shortest bond (to In)"}}}, "ground_state": {"method": "r²SCAN", "program": "dft", "energy_above_hull_meV_per_atom": 0, "magnetic_order": "ferromagnetic", "kind_of_order_is_decided_in_this_method": false}, "notes_on_the_results": {"notes": ["No hyperfine field is given, since in our tests at Eu and Gd its contact part was 3 to 8 times the whole measured field.", "The remaining notes are on the crystal's structure and ground state.", "Learned potentials relaxed some other structures of this formula and put them higher, and DFT didn't calculate them, so one may still be lower.", "The magnetic order is undecided, since the lowest states are too close to rank with confidence."]}, "run_times": {"this_property": ["r²SCAN single point with electric field gradients, 2 runs (10 atoms, spin-polarised): 2.0 min (735 k-points) and 3.1 min (1,512 k-points) on 16 vCPUs (AMD EPYC)."]}}